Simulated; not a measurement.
{"formula": "Rb2IF7", "space_group": "C2/c", "property": "electric field gradients and quadrupole couplings", "method": {"name": "r²SCAN", "program": "dft", "known_error": "In our tests on 74 crystals, 83 quadrupole couplings of various elements lay typically 10% from the measured ones, and within 25% four times in five, though small ones can be far off."}, "notes": ["The gradients are for atoms at rest. Vzz is the tensor's principal value of largest size. A coupling is the size of eQVzz/h, for the isotope's tabulated quadrupole moment Q (Stone, IAEA, INDC(NDS)-0833, 2021). A site's number counts its element's sites in the structure's order.", "Spin–orbit coupling is left out, which can move the gradients at and beside I. In our tests it moved some heavy elements' by next to nothing, and Bi's in Bi₂Se₃ by over half.", "The remaining notes are on the crystal's structure and ground state.", "The gap of a halide in r²SCAN is typically 25 to 35% too narrow, by our tests.", "With spin–orbit coupling a gap in r²SCAN is usually too narrow, so it needn't be nearer the real one than the gap without."], "caution": "Some of these results are doubtful; see the notes after them.", "structure": {"cell": {"a": 14.526, "b": 6.809, "c": 9.055, "beta": 130.62}, "sites": [["Rb", "8f", 0.1745, 0.0277, 0.2504], ["I", "4e", 0, 0.5519, 0.25], ["F", "4e", 0, 0.848, 0.25], ["F", "8f", 0.0776, 0.3684, 0.024], ["F", "8f", 0.1103, 0.3006, 0.4181], ["F", "8f", 0.1613, 0.38, 0.8251]], "relaxed_in": "r²SCAN", "starting_structure": "a calculated one from the Alexandria database"}, "values": {"sites": {"Rb": {"Vzz_1e21_V_per_m2": 2.13, "asymmetry": 0.82, "isotope": "87Rb", "quadrupole_coupling_size_MHz": 6.86, "highest_NQR_line_MHz": 3.8}, "I": {"Vzz_1e21_V_per_m2": -7.42, "asymmetry": 0.64, "Vzz_axis": "along b (towards a neighbouring F)", "isotope": "127I", "quadrupole_coupling_size_MHz": 123, "highest_NQR_line_MHz": 34.6}, "F1": {"Vzz_1e21_V_per_m2": 16.7, "asymmetry": 0.06}, "F2": {"Vzz_1e21_V_per_m2": 15.3, "asymmetry": 0.23}, "F3": {"Vzz_1e21_V_per_m2": 10.4, "asymmetry": 0.27}, "F4": {"Vzz_1e21_V_per_m2": 15.1, "asymmetry": 0.11}}}, "ground_state": {"method": "r²SCAN", "program": "dft", "energy_above_hull_meV_per_atom": 5, "magnetic_order": "none"}, "notes_on_the_results": {"notes": ["By Löwdin's projections, I's p orbital along the axis of Vzz holds 0.78 electrons, and the two across it 0.75 each on average. These counts move charge from anions to cations, so they compare only between sites with like neighbours, and to about 0.03 electron. In our tests an imbalance of under 0.2 electron followed the gradient poorly.", "Where the asymmetry is near 1, Vzz's sign and axis say little.", "The remaining notes are on the crystal's structure and ground state.", "The crystal's relaxation moved far from the starting structure.", "The crystal lies 5 meV per atom above another structure of this formula, one built by analogy with a form of Cs₂IF₇, in space group P-1."]}, "run_times": {"this_property": ["r²SCAN single point with electric field gradients (20 atoms, 135 k-points): 8 s on 16 vCPUs (AMD EPYC).", "r²SCAN single point (20 atoms, 135 k-points): 19 s on 16 vCPUs (Intel Xeon).", "Together these used 7.2 vCPU-minutes."]}}